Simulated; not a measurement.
{"formula": "ErS2", "space_group": "P4/nmm", "property": "orbital make-up of the electronic states", "method": {"name": "r²SCAN, with Löwdin's projections of the states", "program": "our DFT code", "known_error": "In our tests on 61 crystals, our DFT code and VASP agreed within 0.05 eV on a centre and 1 point on a share nine times in ten, but another choice of orbitals often changes a share by 10 to 60% of itself, and typically moves a centre by 0.1 eV, or by 0.3 for an early metal's d and 0.7 for a metal's p."}, "notes": ["Our DFT code projects the states on free atoms' orbitals, made orthogonal by Löwdin's method, and our own script averages over energy, so counts and shares are approximate.", "A shell's centre is the mean energy of the middle 80% of its filled states, over all its element's atoms, and its marks are the means around their 10% and 90% points. Its count includes its share of the bonds, so a formally empty shell has one too.", "Energies are from the Fermi level, and states are counted down to −17 eV. A shell may have gaps between its marks, so its centre is a mean and needn't be a level. Weight in a distant band can pull a mark far out, and the centre too.", "Densities of states are of both spins, and are converged to about 5%, except beside narrow peaks and in dips. Those at the Fermi level are averaged over about 0.1 eV, so beside a steep edge they take in its tail.", "The rest of the states lies in shells that aren't named, such as most elements' outer s, or in no orbital, as between the atoms. Most metals' empty p shells aren't projected on, so their neighbours' counts and shares take in part of that weight.", "The d shell of Er is wide enough to take in part of the neighbours' states, so its weight in the filled states and at the Fermi level can be too high.", "The remaining notes are on the crystal's structure and ground state.", "A real form can lie above another if it is made at high pressure or temperature. DFT can also misrank two forms, as r²SCAN puts rutile above anatase, and hcp Co above bcc.", "Er is calculated as trivalent, with its 4f electrons held in the core, so their moment and levels are left out. Its PAW file is pslibrary's, regenerated with an added f projector that was set by agreement with VASP."], "caution": "The crystal's structure or ground state is in some doubt; see the notes after the results.", "structure": {"origin_choice": 2, "cell": {"a": 3.825, "c": 7.849}, "sites": [["Er", "2c", 0.25, 0.25, 0.2733], ["S", "2a", 0.75, 0.25, 0], ["S", "2c", 0.25, 0.25, 0.6317]], "relaxed_in": "r²SCAN", "starting_structure": "a calculated one from the Materials Project"}, "values": {"filled_shells": {"Er 5d": {"electrons_per_atom": 1.9, "centre_eV": null, "lower_mark_eV": null, "upper_mark_eV": -2.2}, "S 3p": {"electrons_per_atom": 4.5, "centre_eV": -3.6, "lower_mark_eV": -5.9, "upper_mark_eV": -1.6}}, "states_at_the_fermi_level_per_eV_per_atom": 0.12, "mean_states_per_eV_per_atom_in_ranges_from_the_fermi_level": {"−1.5 to 0 eV": 0.17, "−0.3 to 0 eV": 0.13, "0 to 0.3 eV": 0.14, "0 to 1.5 eV": 0.18}, "shares_at_the_fermi_level_percent": {"S 3p": 87, "Er 5d": 7, "the rest": 7}, "states_at_the_fermi_level_per_eV_per_atom_of_its_element": {"Er 5d": 0.025, "S 3p": 0.16}}, "ground_state": {"method": "r²SCAN", "program": "our DFT code", "energy_above_hull_meV_per_atom": 94, "magnetic_order_without_4f_moments": "none"}, "notes_on_the_results": {"notes": ["Part of Er 5d lies far down, among the s bands, which pull its lower mark down to −13.1 eV, and can pull its centre too, which comes out at −5.07 eV, so neither is given as a value.", "Within 1.5 eV of the Fermi level the density of states, per eV and atom and averaged over about 0.1 eV, is highest (0.37) at the lower end of that range. Within 1.5 eV of the Fermi level it is lowest (0.12) at the Fermi level.", "The remaining notes are on the crystal's structure and ground state.", "Another structure of this formula, one from OQMD in space group C2/m, lies 86 meV per atom below the crystal."]}, "run_times": {"this_property": ["Our DFT code, r²SCAN single point with density of states (6 atoms, 405 k-points, 2,601-point k-mesh for the density of states): 25 s on 4 vCPUs (AMD EPYC)."]}}